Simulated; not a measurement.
{"formula": "Co2Al9", "space_group": "P2_1/c", "property": "plasma frequency and Fermi velocity", "method": {"name": "r²SCAN", "program": "The DFT code and BoltzTraP2 26.3.1", "known_error": "In our tests on 28 metals, its plasma frequencies missed the measured ones by 13% in the median and were mostly too high, most of all in the magnets Fe and FeSn, at 1.7 and 2.6 times the measured."}, "notes": ["BoltzTraP2 interpolated the bands from 1392 irreducible k-points. The sums over the Fermi surface are at 300 K, without spin–orbit coupling. The plasma frequency is Drude's, unscreened. All electrons are taken to have one mean free path λ, which isn't calculated. Correlations that make electrons heavier are left out."], "structure": {"cell": {"a": 6.144, "b": 6.234, "c": 8.472, "beta": 95.1}, "sites": [["Co", "4e", 0.2636, 0.1178, 0.8335], ["Al", "2a", 0, 0, 0], ["Al", "4e", 0.0874, 0.7101, 0.2297], ["Al", "4e", 0.2159, 0.1142, 0.5435], ["Al", "4e", 0.3905, 0.6916, 0.4972], ["Al", "4e", 0.4068, 0.0362, 0.2671]], "relaxed_in": "r²SCAN", "starting_structure": "a calculated one from the Materials Project"}, "values": {"plasma_frequency_eV": 3.14, "rms_fermi_velocity_1e5_m_per_s": 4.81, "resistivity_times_mean_free_path_1e-16_ohm_m2": 26.4, "lowest_plasma_frequency_eV": 2.41, "highest_plasma_frequency_eV": 3.85, "resistivity_times_mean_free_path_along_best_axis_1e-16_ohm_m2": 18.4, "resistivity_times_mean_free_path_along_worst_axis_1e-16_ohm_m2": 38.9}, "ground_state": {"method": "r²SCAN", "program": "dft", "energy_above_hull_meV_per_atom": 0, "magnetic_order": "none"}, "notes_on_the_results": {"notes": ["The plasma frequency is 3.85 eV at 7° from a, 2.98 at 7° from the normal to the ab plane and 2.41 along b, with a root mean square of 3.14.", "The resistivity times λ is 18.4 × 10⁻¹⁶ Ω m² at 12° from a, 29.8 at 12° from the normal to the ab plane and 38.9 along b, with a harmonic mean of 26.4."]}, "run_times": {"this_property": ["r²SCAN single point with band energies, 8 runs (22 atoms, 150 k-points): from 19 s (bands at 196 k-points) to 1.9 min (bands at 696 k-points) on 16 vCPUs, summing to 5.9 min.", "BoltzTraP2, band interpolation and Boltzmann transport, 4 runs (22 atoms, 6 bands): from 2 s (77 irreducible k-points) to 9 s (1,392 irreducible k-points) on 4 vCPUs (AMD EPYC), summing to 19 s.", "Together these used 96 vCPU-minutes."]}}